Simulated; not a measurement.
{"formula": "Tl2MnCl6", "space_group": "Fm-3m", "property": "magnetic ordering temperature, exchange couplings and magnons", "method": {"name": "r²SCAN+U+rVV10 (U = 1.7 eV on Mn) fit to collinear orders' energies, with a classical Monte Carlo", "program": "The DFT code and UppASD 6.0.2", "known_error": "On oxides and fluorides with a U it was mostly too low, and came within a quarter of the measured ordering temperature for 7 of 9 in our first test but only 1 of 11 in a second, where it gave 0.1 to 2 times the measured one, and it was far too high for a ferromagnetic iodide."}, "notes": ["These values belong to the calculated collinear order, which may well not be the real one, and another order would have others.", "The couplings are from the energies of collinear orders, with the relaxed crystal held. 8 runs were made, in cells of up to 36 atoms. The k-meshes have 80 to 196 points.", "The model leaves out anisotropy, which can hold a collinear order against a small gain.", "The Curie–Weiss temperature is much rougher than an ordering temperature, and can have the wrong sign where couplings compete.", "A coupling's neighbours are the number of such pairs that an atom of its first site has, on average.", "With the same couplings, quantum spins S would have mean-field and Curie–Weiss temperatures (S + 1)/S times as large as these classical ones.", "With a U the couplings and magnons may still be too strong. Classical spins order too low, which can hide that in the temperature.", "The values leave out spin–orbit coupling.", "The remaining notes are on the crystal's structure and ground state.", "In our tests on five chlorides and bromides, the gap in r²SCAN with a U was up to 1.5 eV too narrow.", "r²SCAN+U+rVV10 can choose the wrong magnetic order, or give one to a crystal that really has none."], "caution": "Some of these results are doubtful; see the notes after them.", "structure": {"cell": {"a": 9.627}, "sites": [["Tl", "8c", 0.25, 0.25, 0.25], ["Mn", "4a", 0, 0, 0], ["Cl", "24e", 0.2374, 0, 0]], "relaxed_in": "r²SCAN+U+rVV10 (U = 1.7 eV on Mn)", "starting_structure": "a calculated one from the Alexandria database"}, "values": {"neel_temperature_K": null, "mean_field_temperature_K": null, "curie_weiss_temperature_K": -26, "model_keeps_the_order": false, "magnon_bandwidth_meV": null, "mean_spins_with_what_they_induce_μB": {"Mn": 3.0}, "chief_couplings": [{"pair": "Mn–Mn", "distance_Å": 6.81, "neighbours": 12, "spins": "67% opposed", "J_meV": -0.54}, {"pair": "Mn–Mn", "distance_Å": 9.63, "neighbours": 6, "spins": "parallel", "J_meV": -0.05}]}, "ground_state": {"method": "r²SCAN+U+rVV10", "program": "dft", "energy_above_hull_meV_per_atom": 46, "magnetic_order": "antiferromagnetic"}, "notes_on_the_results": {"notes": ["They are fitted to E = −Σ J e·e over pairs of unit vectors, so a positive J favours parallel spins. There are 2 couplings, out to 9.6 Å, which take in those of longer bonds. The fit misses the energies by 0.01 meV per spin, where those energies span 4.3 meV per spin.", "All of one atom's couplings add up to: Mn +1.89 meV. In such a sum each counts as positive where it favours this order. In the model, parallel spins lie 4.3 meV per spin above this order, with the structure held.", "Cooled in UppASD, the model ends in another collinear order, 0.09 meV per spin below this order. That gain is 9.0% of the cooled state's energy. In that state the Mn–Mn pairs at 6.81 Å that are opposed in this order have a mean cosine of −0.50, and the Mn–Mn pairs at 6.81 Å that are parallel in this order have a mean cosine of 0.00.", "In a classical Monte Carlo (UppASD) the cooled state orders at 3.0 K, against 8.0 K in mean field. Since that state isn't the collinear order that was calculated, neither of its temperatures is given as a value."]}, "run_times": {"this_property": ["r²SCAN+U+rVV10 single point, 6 runs (spin-polarised): from 26 s to 2.7 min (both of those: 18 atoms, 196 k-points) on 4 vCPUs (Intel Xeon), summing to 9.6 min.", "r²SCAN+U+rVV10 single point, 2 runs (36 atoms, 80 k-points, spin-polarised): 79 to 98 s each on 16 vCPUs (Intel Xeon).", "UppASD, classical Heisenberg Monte Carlo temperature scan with the model's ground state (2 spins and 18 couplings per cell, supercells of some thousands of spins): 42 s on 16 vCPUs (AMD EPYC).", "Together these used 97 vCPU-minutes."]}}